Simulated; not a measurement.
{"fragment": "SiH2I", "formula": "SiH2I", "covered_by": "N(CH3)2*, 6 in the cell, or 3.9 a nm²", "face": "NbSi₂(10-12)", "about": "Part of a network of reactions for the thermal atomic layer deposition of NbSi2 on itself. The slab was cut from the crystal at rev-vdW-DF2's lattice (a = 4.810, c = 6.607 Å), and is 7.6 Å thick, with its lowest 52% of atoms held and Si outermost. In rev-vdW-DF2 it had the lowest surface energy, by only 1 to 3%, of 24 endings of 6 low-index faces that aren't polar, each in its smallest cell, at chemical potentials midway between those of the film's equilibria with its two neighbouring solids. In rev-vdW-DF2's tests of this slab with Cl, CO and an adatom, a finer k-mesh than the energies' moved an energy of adsorption by up to 0.006 eV (0.5%), a wider cell (where the site was the same) by 0.01 eV (1.0%), and more held layers by 0.03 eV (2.5%), where the percentages are of those energies' mean size.", "method": "Plane-wave PAW DFT in our DFT code. rev-vdW-DF2 made the structures and vibrations, from starts that learned potentials proposed, and r²SCAN+rVV10, optB88-vdW and RPBE are single points on those structures. optB88-vdW is close kin to rev-vdW-DF2, so their agreement shows little. RPBE has no dispersion, so it binds large fragments too weakly, to the slab and to each other. A star marks what is adsorbed. Energies are electronic, with no zero-point energy unless they say so. PET-MAD ran with D3 dispersion. The slab is Nb27Si60, with its lowest 45 atoms held, in a cell of 1.53 nm² by 25 Å, with a dipole correction. Its k-mesh is 2×2 shifted for structures and 3×3 shifted for energies, which are extrapolated from a Gaussian smearing of 0.2 eV. Each energy had a search for lower electronic states. rev-vdW-DF2's also tested for a magnet, and the other methods have spin only where it found one. In a bond or a structure the slab's atoms are marked (s) and the layer's (l), and z is from the slab's highest atom under the layer alone. Atoms count as bonded within 1.22 times the sum of their covalent radii plus 0.1 Å, and hollows of different stacking aren't told apart. Wavenumbers are with the slab held still, so by the reduced mass the stretch of a bond to one of its atoms is too low, by up to about half where that atom is much the lighter. The layer is held still too, so the stretch of a heavy atom's bond to one of its light atoms can be several times too low. The layer's copies are spectators, and whatever the equation names is added to them. Every structure has that same count, which stay whole on the slab but are arranged anew, and its energy is taken against the layer alone, as its own search arranged it, which needn't be the lowest way. What is added can squeeze the spectators into the rest of a small cell, which can cost more than on a wide face at this coverage. Only a metal atom that is added, bare or in a complex, may bond to spectators, and not if one of its ligands is their like. Any other bond to one counts as another species, and so as another step. Whether such a layer would form, or last at a process's temperature, isn't tested here.", "the_layer_alone_in_rev-vdW-DF2": {"copies_by_their_bonds": {"N to 1 Nb and 1 Si": 3, "N to 1 Si": 3}}, "known_errors": ["Against 9 binding energies of H, O and small molecules on Ru, Rh and Ir, derived from measurements, the mean absolute error was 0.33 eV (29% of the mean size) in rev-vdW-DF2, 0.49 (43%) in r²SCAN+rVV10, 0.33 (29%) in optB88-vdW and 0.29 (25%) in RPBE. In rev-vdW-DF2, all of them were too strong. RPBE's error is mostly that of NH₃ and two alkanes, which it binds too weakly or not at all. In rev-vdW-DF2, 7 differences between them of over 0.2 eV (0.61 on average) were 25% off, and 100% had the right sign. So rev-vdW-DF2 missed our pass mark (0.2 eV and 25%, with differences under 50% off and 85% right in sign). Trends between faces are barely tested. No measured case had a halogen, a precursor or a large ligand, or was on Mo or a compound.", "That check is of clean faces. Among spectators only two values were checked, water's binding among O on Ru and CO's barrier to burning among O on Rh (with 0.44 of a layer, against the measured 0.5), and the mean absolute error was 0.18 eV (20% of the mean size) in rev-vdW-DF2, 0.33 (37%) in r²SCAN+rVV10, 0.18 (21%) in optB88-vdW and 0.27 (30%) in RPBE. These are too few for a pass.", "A lower arrangement may exist. A fragment that is no step's reactant has seldom had such a start.", "Of 161 random states and tops on covered faces, a search twice as long from another seed found one lower by over 0.1 eV for 29 (18%), by 1.12 eV at most, and only a higher one for 25. It found one for 1 of the 2 that had none.", "In 14 random cases with no spin in the narrower cells, VASP's r²SCAN+rVV10 gave the saddles' heights over their two ends within 0.008 eV of this program's on average (1.0% of their mean size), and 0.04 eV at worst."], "search": "The learned potential PET-MAD relaxed 62 starts, and then 64 changes to the lowest. One more had DFT's state on the clean face, held while the spectators settled. Some were set aside, as it broke up (19 starts); one of the slab's atoms left its site (3 starts). Another learned potential relaxed the lowest again. DFT relaxed 4 of the proposed structures.", "reaction": "SiH4(g) + HI(g) → SiH2I* + 1.5 H2(g)", "its_energy_eV": {"covered": {"rev-vdW-DF2": -1.42, "r²SCAN+rVV10": -1.45, "optB88-vdW": -1.25, "RPBE": -0.1, "range": "1.35 eV, 128% of their mean size (0.20 eV without RPBE)", "signs": "agree"}, "clean": {"rev-vdW-DF2": -2.04, "r²SCAN+rVV10": -2.06, "optB88-vdW": -1.86, "RPBE": -1.18}}, "rise_from_the_clean_face_eV": {"rev-vdW-DF2": 0.62, "r²SCAN+rVV10": 0.61, "optB88-vdW": 0.62, "RPBE": 1.07, "range": "0.46 eV, 63% of their mean size (0.01 eV without RPBE)", "signs": "agree"}, "in_rev-vdW-DF2": {"bonded": "Si to 2 Nb and 2 Si; H to 1 Nb (×2)", "bonded_on_the_clean_face": "Si to 2 Nb and 2 Si; H to 1 Nb; I to 1 Nb and 1 Si", "bonds_to_the_slab_Å": {"Si1–Si(s)": [2.53, 2.53], "Si1–Nb(s)": [2.57, 2.64], "H2–Nb(s)": [1.87], "H3–Nb(s)": [1.89]}, "own_bonds_Å": {"Si1–H2": 1.88, "Si1–H3": 1.83, "Si1–I4": 2.59}, "bader_charge_e": -0.81, "bader_charges_e": {"Si1": 0.55, "H2": -0.43, "H3": -0.46, "I4": -0.48}, "work_function_eV": {"the_layer_alone": 3.46, "with_it": 3.65}, "wavenumbers_cm-1": "41 53 90 229 268 351 436 487 601 692 1442 1555", "to_the_nearest_spectators_Å": ["H2–H(l) 2.03", "I4–H(l) 2.99", "I4–H(l) 3.24"], "structure_Å": "Si1 0.00 0.00 0.65; H2 1.77 -0.61 0.87; H3 0.51 1.76 0.62; I4 0.08 0.21 3.23; Nb(s) 0.29 1.79 -1.26; Nb(s) 1.70 -1.11 -0.93; Si(s) -2.13 0.68 -0.52; Si(s) -0.67 -2.30 -0.16; H(l) 2.77 -1.60 2.33; H(l) -2.26 1.89 2.44; H(l) 3.24 0.49 2.58"}, "doubts": ["Some of these results are doubtful; see the notes after them."], "notes_on_the_results": {"doubts": ["SiH2I* on the clean face is 0.26 eV higher in rev-vdW-DF2 in the lowest pose found with no bond past the usual limit."]}, "run_times": ["a search for a fragment's layers with the learned potential PET-MAD (195 atoms): 8,173 s on 16 vCPUs (AMD EPYC).", "anneals by molecular dynamics, and relaxations with a learned potential, and not DFT (141 atoms): 118 s on one shared H100.", "relaxations with a learned potential, and not DFT, 2 runs (141 to 145 atoms): 2 s each on one shared H100.", "rev-vdW-DF2 relaxation of a slab in our DFT code, 9 runs (141 to 145 atoms): 133 to 422 s each on 16 vCPUs (AMD EPYC, Intel Xeon).", "rev-vdW-DF2 single point on a slab in our DFT code, with a search for lower electronic states, 3 runs (141 to 145 atoms): 25 to 388 s each on 16 vCPUs (AMD EPYC, Intel Xeon).", "a search for a fragment's poses with the learned potential PET-MAD (91 atoms): 212 s on 16 vCPUs (AMD EPYC).", "a search for a fragment's poses among spectators with the learned potential PET-MAD (145 atoms): 824 s on 16 vCPUs (AMD EPYC).", "a search for spectators' places around a held fragment with the learned potential PET-MAD (145 atoms): 402 s on 16 vCPUs (Intel Xeon).", "r²SCAN+rVV10 single point on a slab in our DFT code, with a search for lower electronic states, 2 runs (141 to 145 atoms): 187 to 207 s each on 16 vCPUs (AMD EPYC).", "optB88-vdW single point on a slab in our DFT code, with a search for lower electronic states, 2 runs (141 to 145 atoms): 76 to 96 s each on 16 vCPUs (AMD EPYC, Intel Xeon).", "RPBE single point on a slab in our DFT code, with a search for lower electronic states, 2 runs (141 to 145 atoms): 67 to 77 s each on 16 vCPUs (AMD EPYC, Intel Xeon).", "rev-vdW-DF2 force constants of an adsorbate by finite differences in our DFT code (145 atoms): 1,046 s on 16 vCPUs (Intel Xeon)."]}